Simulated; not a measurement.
{"formula": "Y5Si3C", "space_group": "P6_3/mcm", "property": "surface energy and work function", "of": {"face": "(0 0 0 1)", "termination": "half a plane of Y2C, with Y3Si3 at 1.62 Å beneath it as cut"}, "method": {"name": "r²SCAN on a slab", "program": "dft", "known_error": "In our r²SCAN tests, work functions were 0.2 eV too low on average and up to 0.7 (37 faces of 16 crystals), and five elements' mean surface energies within 21% of measurement; compounds' are untested."}, "notes": ["The surface stress is rough: in our test on one face of a metal, it went from 0.8 to 1.9 N/m with the mesh and the thickness.", "The cut leaves half of one plane on each side, and a face that ends in a whole plane can have very different values.", "The cut breaks 9.7 Y–Si (3.02 Å), 4.9 Y–C (2.48 Å) and 3.2 Y–Y (3.24 Å) bonds per nm², besides 9.7 Y–Si (3.61 Å) contacts, for the two new faces together.", "The slab is bare and stoichiometric. A learned potential (PET-OMat) chose its cut and starting positions, from which r²SCAN relaxed it, with its middle held. A reconstruction may have been missed, and no other thickness was tried."], "caution": "Some of these results are doubtful; see the notes after them.", "values": {"surface_energy_J_per_m2": 1.07, "work_function_eV": 2.47, "tensile_surface_stress_averaged_over_directions_N_per_m": 0.2, "outer_atoms_move_out_from_slab_middle_A": {"Y": 0.01, "C": -2.52}}, "structure": {"cell": {"a": 8.448, "c": 6.476}, "sites": [["Y", "4d", "1/3", "2/3", 0], ["Y", "6g", 0.2217, 0, 0.25], ["Si", "6g", 0.5888, 0, 0.25], ["C", "2b", 0, 0, 0]], "relaxed_in": "r²SCAN", "starting_structure": "a calculated one from the Materials Project", "slab": {"atoms": 72, "thickness_A": 13.0, "surface_cell": {"a": 8.45, "b": 14.63, "gamma": 90.0}}}, "ground_state": {"method": "r²SCAN", "program": "dft", "energy_above_hull_meV_per_atom": 48, "magnetic_order": "none"}, "notes_on_the_results": {"notes": ["Relaxing forms new C–C bonds of 1.31 Å.", "It moves C atoms by up to 2.6 Å, so the values are of a face that has rearranged, and may no longer end as it was cut."]}, "run_times": {"this_property": ["The learned potential PET-OMat, first guess at the structure, which DFT may not use (18 atoms): 10 s on 4 vCPUs (AMD EPYC).", "The learned potential PET-OMat, screening and relaxations of candidate slabs, 3 runs (at most 112 atoms): from 84 s (1 face) to 8.3 min (12 faces) on 16 vCPUs, summing to 11 min.", "r²SCAN relaxation in a fixed cell, 4 runs (cell with vacuum): from 47 s (36 atoms, 30 k-points, 5 steps) to 4.2 min (108 atoms, 12 k-points, 7 steps) on 16 vCPUs (AMD EPYC), summing to 11 min.", "r²SCAN single point, 8 runs: from 33 s (36 atoms, 63 k-points, cell with vacuum) to 3.4 min (108 atoms, 24 k-points, cell with vacuum) on 16 vCPUs (AMD EPYC), summing to 13 min.", "Together these used 9.5 vCPU-hours.", "These runs were for 4 cuts of its faces together."]}}